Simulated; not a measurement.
{"property": "hyperfine couplings of a paramagnetic defect, as ESR and ENDOR would see them", "host": "4H-SiC", "formula": "SiC", "defect": "Sc on a site of Si next to an interstitial O", "symbol": "Sc_Si–O_i", "charge": 0, "spin_S": "1/2", "lies_on": "the quasi-cubic site of Si", "method": "Every coupling is calculated by DFT, and not measured, in the plane-wave PAW program VASP 6.6.1 (a patched build), with the tensors as in Szász, Hornos, Marsman and Gali (Phys. Rev. B 88, 075202). Each is under its method's name: the screened hybrid HSE06; DD-PBE0, an unscreened hybrid with a share of 1/ε∞ = 0.151 of exact exchange (with ε∞ from r²SCAN in our DFT code); the meta-GGA r²SCAN; or the GGA PBEsol. With less exact exchange a trapped carrier tends to spread further. The cell has 160 sites, on r²SCAN's lattice from our DFT code, with the Γ point alone, a cutoff of 400 eV and the PAW files C, O, Sc_sv and Si_GW. The starting structure and the spin came from an earlier search over sites, shapes and spins, in r²SCAN and HSE06 in our DFT code. HSE06 relaxed it at that spin, aiming at forces under 0.05 eV/Å. Each method was then made self-consistent at that one structure and spin, from HSE06's orbitals. To show the one k-point's error, which is probably smaller in the hybrids, PBEsol was also run on a 2×2×2 Monkhorst–Pack mesh. The contact term includes VASP's perturbative term for the core's polarisation at C, O and Sc, which VASP finds with a GGA's potential in every method. It leaves out the frozen core's polarisation at Si. The calculation is scalar-relativistic, with no spin–orbit coupling, and so has no g shift and no orbital term. It has no vibrations either. Nuclear spins, moments and abundances are from EasySpin's table, after Stone (IAEA INDC(NDS)-0658 and 0650).", "lab_check": "For nuclei other than transition-metal guests' own, the method passed its check against 73 measured couplings of 45 centres: HSE06's median error in a coupling's size was 7%, with 65 within 30%. DD-PBE0's was 7%, r²SCAN's 10% and PBEsol's 19%. HSE06's median error in 16 measured quadrupole couplings' sizes was 8%, and 58 of 71 centres had the point group of their source's model. Signs weren't checked, and many of the measured values were read from abstracts or from others' tables. Another 8 measured centres have no finished calculation.", "known_error": "In tests in HSE06 on a few centres, the largest coupling of the atom with the most spin changed by up to 7% in a cell twice as large (5 centres, in SiC, AlN, Si₃N₄ and HfO₂), by up to 3% with a higher cutoff and finer grids (9 centres), and by under 1% when relaxed further (10). In the first two of those tests, weaker couplings changed by up to 11% and 6%. All of those were at the Γ point. For five more centres in smaller cells of InGaZnO₄, In₂O₃ and ZnO, three of them at a mean-value point, the higher cutoff and finer grids changed none by over 4%. In narrower gaps the spin reaches further, and the errors are larger: for Se⁺ in Si, in PBEsol, 512 sites on a mesh changed the nearest Si's coupling by about 20%, and a weaker one by over a factor of two. Each PAW file was tested on a few small radicals or free ions, against all-electron X2C in PySCF in the same functional, with the coupling's operator by our own code. Each isotope below has VASP's error in a for the worst test with s-like spin, and for the worst with pure p or d spin, whose a comes from polarisation alone, where there was such a test. Those errors are percentages of the all-electron HSE06 value, and a positive one lies on the side away from zero. With p or d spin, much of r²SCAN's and PBEsol's difference from HSE06 in a is this error in the core's treatment, so b and the atoms' spins compare the functionals more fairly. The field gradients weren't tested in that way. Quadrupole couplings of B, Zn, Ga, Ge and In may be somewhat off. Searching 61 defects again, with three times the random moves, found a lower state at 7 of their 183 stable charges (4%).", "definitions": "Couplings are for H = S·A·I, with the state's whole spin S, and include the sign of the isotope's magnetic moment. The isotropic part a is the contact term. The axial part b is half of the dipolar principal value of largest size, so an axial tensor has a + 2b along its axis and a − b across it. At g = 2, 28.0 MHz splits a line by 1 mT. Vzz is the electric field gradient's principal value of largest size, and η is |Vxx − Vyy|/|Vzz|. In the methods other than HSE06, b and Vzz are from the principal values whose axes lie nearest to HSE06's. An atom's spin is the net spin, in electrons, of all the space that is nearer to it than to any other atom, so a vacancy's is shared among its neighbours. The parts by angular momentum are those within its PAW sphere, which misses much of a diffuse orbital and can take in some of a neighbour's. Places are in Å from the defect's middle. They and the axes are in the Cartesian frame of the primitive cell below. A small v is a vacancy.", "structure_in_HSE06": {"in_words": "One Sc lies on a 4-fold site of Si, with 1 O at 2.03 Å and 5 C at 2.08 to 2.77 Å. One O lies 0.85 Å from a 4-fold site of C, with 1 C at 1.36 Å, 1 Si at 1.66 Å and 1 Sc at 2.03 Å. Those two atoms are 2.03 Å apart. Of the host's other atoms, these have drawn apart: Si–C from 1.89 to 2.66 Å.", "atoms_as_element_x_y_z_spin": ["Sc -0.33 -0.19 -0.94 0.07", "O 0.33 0.19 0.94 0.08", "C -0.76 -0.44 1.43 0.62", "Si 1.51 0.87 1.89 0.01", "C -0.34 1.85 -1.37 0.00", "C 1.43 -1.22 -1.37 0.00", "C -2.13 -1.23 -1.33 0.03", "C 1.27 2.57 1.23 0.00", "C 2.86 -0.19 1.23 0.00"]}, "spin_on_all_atoms_by_element": {"HSE06": {"C": 0.8, "O": 0.08, "Sc": 0.07, "Si": 0.05}, "DD-PBE0": {"C": 0.79, "O": 0.08, "Sc": 0.07, "Si": 0.06}, "r²SCAN": {"C": 0.8, "O": 0.08, "Sc": 0.07, "Si": 0.05}, "PBEsol": {"C": 0.76, "O": 0.07, "Sc": 0.09, "Si": 0.08}, "PBEsol on the mesh": {"C": 0.76, "O": 0.08, "Sc": 0.09, "Si": 0.08}}, "isotopes": {"¹⁷O": {"I": "5/2", "γ/2π_MHz/T": -5.774, "Q_barn": -0.0256, "natural_abundance_percent": 0.038, "tests_on_radicals": {"with s-like spin": {"all_electron_a_in_HSE06_MHz": -275, "VASP's_error_percent": {"HSE06": 3, "r²SCAN": 15, "PBEsol": 6}}, "with pure p spin": {"all_electron_a_in_HSE06_MHz": -58.8, "VASP's_error_percent": {"HSE06": 5, "r²SCAN": 69, "PBEsol": 19}}, "VASP's_error_in_b_in_HSE06_percent": 2}}, "⁴⁵Sc": {"I": "7/2", "γ/2π_MHz/T": 10.359, "Q_barn": -0.22, "natural_abundance_percent": 100.0, "tests_on_radicals": {"with pure d spin": {"all_electron_a_in_HSE06_MHz": -230, "VASP's_error_percent": {"HSE06": 3, "r²SCAN": -24, "PBEsol": 4}}, "with s-like spin": {"all_electron_a_in_HSE06_MHz": 1569, "VASP's_error_percent": {"HSE06": -4, "r²SCAN": 1, "PBEsol": -4}}, "VASP's_error_in_b_in_HSE06_percent": 13}}, "¹³C": {"I": "1/2", "γ/2π_MHz/T": 10.708, "natural_abundance_percent": 1.07, "tests_on_radicals": {"with s-like spin": {"all_electron_a_in_HSE06_MHz": 288, "VASP's_error_percent": {"HSE06": 1, "r²SCAN": 9, "PBEsol": 5}}, "with pure p spin": {"all_electron_a_in_HSE06_MHz": 83.2, "VASP's_error_percent": {"HSE06": 5, "r²SCAN": 40, "PBEsol": 19}}, "VASP's_error_in_b_in_HSE06_percent": 3}}, "²⁹Si": {"I": "1/2", "γ/2π_MHz/T": -8.465, "natural_abundance_percent": 4.6832, "tests_on_radicals": {"with s-like spin": {"all_electron_a_in_HSE06_MHz": -416, "VASP's_error_percent": {"HSE06": 1, "r²SCAN": -5, "PBEsol": 2}}, "with pure p spin": {"all_electron_a_in_HSE06_MHz": -145, "VASP's_error_percent": {"HSE06": 3, "r²SCAN": -15, "PBEsol": 8}}, "VASP's_error_in_b_in_HSE06_percent": -1}}}, "about_the_shells": "No symmetry was imposed on the runs. The approximate point group has those of the crystal's operations that keep the nearby atoms within 0.07 Å (0.2 Å in a flexible network, if its bonds match), and the main spins and their couplings within 15%, in HSE06 or on a mesh if one was run. Spins and tensors are averaged over it, since the supercell and its k-point often have less symmetry than the defect. Where they split like nuclei by more than that, the group found is too low. A shell is the nuclei of one element that lie about as far from the defect's middle and whose principal values match within about 5% of the largest, by symmetry or by chance. Its values are their mean, and its place, neighbours and axis are those of one of them. Only the defect's own atoms, those with the most spin and the most strongly coupled are given, and none that lies nearly as close to the defect's image in the next cell. The values are for one frozen structure, whose spin can be gathered on fewer atoms than ESR finds. A real centre that hops or tunnels between like distortions shows their average, and one on another of the host's sites may differ.", "approximate_point_group": "Cs", "shells": [{"nucleus": "¹⁷O", "count": 1, "role": "the defect's own", "place_Å": "0.33 0.19 0.94", "from_the_nearest_atom_with_the_most_spin_Å": 1.36, "neighbours": "1 C at 1.36 Å, 1 Si at 1.66 Å and 1 Sc at 2.03 Å", "spin_on_each_atom": {"HSE06": 0.078, "DD-PBE0": 0.078, "r²SCAN": 0.076, "PBEsol": 0.075, "PBEsol on the mesh": 0.075}, "spin_in_its_sphere_in_HSE06": {"s": 0.001, "p": 0.048}, "isotropic_a_MHz": {"HSE06": -11.8, "DD-PBE0": -10.0, "r²SCAN": -21.8, "PBEsol": -5.05, "PBEsol on the mesh": -4.64}, "core's_part_of_a_in_HSE06_MHz": 8.91, "axial_b_MHz": {"HSE06": -13.2, "DD-PBE0": -13.0, "r²SCAN": -12.4, "PBEsol": -11.9, "PBEsol on the mesh": -12.0}, "principal_values_in_HSE06_MHz": [-38.2, 2.0, 0.81], "axis_of_b_in_HSE06": "0.41 0.24 0.88", "quadrupole_coupling_eQVzz/h_MHz": {"HSE06": 8.82, "DD-PBE0": 8.72, "r²SCAN": 8.66, "PBEsol": 8.29, "PBEsol on the mesh": 8.32}, "η_in_HSE06": 0.82}, {"nucleus": "⁴⁵Sc", "count": 1, "role": "the defect's own", "place_Å": "-0.33 -0.19 -0.94", "from_the_nearest_atom_with_the_most_spin_Å": 2.42, "neighbours": "1 O at 2.03 Å and 5 C at 2.08 to 2.77 Å", "spin_on_each_atom": {"HSE06": 0.071, "DD-PBE0": 0.075, "r²SCAN": 0.072, "PBEsol": 0.086, "PBEsol on the mesh": 0.085}, "spin_in_its_sphere_in_HSE06": {"s": -0.001, "p": 0.004, "d": 0.067}, "isotropic_a_MHz": {"HSE06": -24.0, "DD-PBE0": -23.1, "r²SCAN": -19.6, "PBEsol": -20.1, "PBEsol on the mesh": -20.1}, "core's_part_of_a_in_HSE06_MHz": -8.76, "axial_b_MHz": {"HSE06": 5.49, "DD-PBE0": 5.3, "r²SCAN": 5.71, "PBEsol": 4.4, "PBEsol on the mesh": 4.37}, "principal_values_in_HSE06_MHz": [-33.6, -25.4, -13.1], "axis_of_b_in_HSE06": "-0.63 -0.36 0.69", "quadrupole_coupling_eQVzz/h_MHz": {"HSE06": -40.7, "DD-PBE0": -40.3, "r²SCAN": -39.3, "PBEsol": -39.5, "PBEsol on the mesh": -39.8}, "η_in_HSE06": 0.43}, {"nucleus": "¹³C", "count": 1, "role": "the one with the most spin in HSE06", "place_Å": "-0.76 -0.44 1.43", "neighbours": "1 O at 1.36 Å, 2 Si at 1.83 Å and 1 Sc at 2.42 Å", "spin_on_each_atom": {"HSE06": 0.618, "DD-PBE0": 0.591, "r²SCAN": 0.61, "PBEsol": 0.51, "PBEsol on the mesh": 0.513}, "spin_in_its_sphere_in_HSE06": {"s": 0.021, "p": 0.327}, "isotropic_a_MHz": {"HSE06": 68.4, "DD-PBE0": 60.0, "r²SCAN": 118, "PBEsol": 45.2, "PBEsol on the mesh": 45.3}, "core's_part_of_a_in_HSE06_MHz": -69.8, "axial_b_MHz": {"HSE06": 61.3, "DD-PBE0": 59.1, "r²SCAN": 63.0, "PBEsol": 50.4, "PBEsol on the mesh": 50.7}, "principal_values_in_HSE06_MHz": [191, 8.74, 5.51], "axis_of_b_in_HSE06": "0.32 0.18 0.93"}, {"nucleus": "²⁹Si", "count": 1, "place_Å": "1.51 0.87 1.89", "from_the_nearest_atom_with_the_most_spin_Å": 2.66, "neighbours": "1 O at 1.66 Å and 3 C at 1.84 to 1.86 Å", "spin_on_each_atom": {"HSE06": 0.013, "DD-PBE0": 0.014, "r²SCAN": 0.014, "PBEsol": 0.014, "PBEsol on the mesh": 0.014}, "spin_in_its_sphere_in_HSE06": {"s": 0.004, "p": 0.011, "d": 0.003}, "isotropic_a_MHz": {"HSE06": -34.8, "DD-PBE0": -34.2, "r²SCAN": -37.7, "PBEsol": -31.9, "PBEsol on the mesh": -32.0}, "axial_b_MHz": {"HSE06": -4.51, "DD-PBE0": -4.54, "r²SCAN": -4.46, "PBEsol": -4.36, "PBEsol on the mesh": -4.37}, "principal_values_in_HSE06_MHz": [-43.8, -30.5, -30.1], "axis_of_b_in_HSE06": "0.82 0.48 0.31"}, {"nucleus": "¹³C", "count": 2, "place_Å": "-0.37 -2.02 3.79", "from_the_nearest_atom_with_the_most_spin_Å": 2.87, "neighbours": "4 Si at 1.88 to 1.89 Å", "spin_on_each_atom": {"HSE06": 0.042, "DD-PBE0": 0.044, "r²SCAN": 0.044, "PBEsol": 0.047, "PBEsol on the mesh": 0.046}, "spin_in_its_sphere_in_HSE06": {"s": 0.004, "p": 0.024}, "isotropic_a_MHz": {"HSE06": 20.9, "DD-PBE0": 19.8, "r²SCAN": 23.1, "PBEsol": 17.6, "PBEsol on the mesh": 16.4}, "core's_part_of_a_in_HSE06_MHz": -4.55, "axial_b_MHz": {"HSE06": 4.63, "DD-PBE0": 4.77, "r²SCAN": 4.92, "PBEsol": 4.97, "PBEsol on the mesh": 4.91}, "principal_values_in_HSE06_MHz": [30.1, 16.5, 16.0], "axis_of_b_in_HSE06": "0.06 -0.41 0.91"}, {"nucleus": "²⁹Si", "count": 2, "place_Å": "-0.43 -2.17 1.92", "from_the_nearest_atom_with_the_most_spin_Å": 1.83, "neighbours": "4 C at 1.83 to 1.88 Å", "spin_on_each_atom": {"HSE06": 0.004, "DD-PBE0": 0.006, "r²SCAN": 0.001, "PBEsol": 0.009, "PBEsol on the mesh": 0.009}, "spin_in_its_sphere_in_HSE06": {"s": -0.003, "p": -0.01, "d": 0.01}, "isotropic_a_MHz": {"HSE06": 28.0, "DD-PBE0": 25.0, "r²SCAN": 28.1, "PBEsol": 18.7, "PBEsol on the mesh": 18.6}, "axial_b_MHz": {"HSE06": -0.77, "DD-PBE0": -0.65, "r²SCAN": -0.87, "PBEsol": -0.58, "PBEsol on the mesh": -0.58}, "principal_values_in_HSE06_MHz": [29.5, 28.0, 26.4]}, {"nucleus": "¹³C", "count": 1, "place_Å": "-2.13 -1.23 -1.33", "from_the_nearest_atom_with_the_most_spin_Å": 3.18, "neighbours": "3 Si at 1.82 to 1.84 Å and 1 Sc at 2.11 Å", "spin_on_each_atom": {"HSE06": 0.029, "DD-PBE0": 0.032, "r²SCAN": 0.03, "PBEsol": 0.047, "PBEsol on the mesh": 0.047}, "spin_in_its_sphere_in_HSE06": {"s": 0.001, "p": 0.015}, "isotropic_a_MHz": {"HSE06": 5.08, "DD-PBE0": 4.7, "r²SCAN": 7.47, "PBEsol": 4.65, "PBEsol on the mesh": 4.91}, "core's_part_of_a_in_HSE06_MHz": -3.01, "axial_b_MHz": {"HSE06": 3.47, "DD-PBE0": 3.76, "r²SCAN": 3.67, "PBEsol": 5.04, "PBEsol on the mesh": 5.0}, "principal_values_in_HSE06_MHz": [12.0, 1.69, 1.52], "axis_of_b_in_HSE06": "0.43 0.25 0.87"}, {"nucleus": "²⁹Si", "count": 1, "place_Å": "-1.96 -1.13 -3.17", "from_the_nearest_atom_with_the_most_spin_Å": 4.8, "neighbours": "4 C at 1.84 to 1.93 Å", "spin_on_each_atom": {"HSE06": 0.007, "DD-PBE0": 0.008, "r²SCAN": 0.008, "PBEsol": 0.011, "PBEsol on the mesh": 0.01}, "spin_in_its_sphere_in_HSE06": {"s": 0.001, "p": 0.004, "d": 0.002}, "isotropic_a_MHz": {"HSE06": -7.73, "DD-PBE0": -8.07, "r²SCAN": -8.74, "PBEsol": -8.77, "PBEsol on the mesh": -8.81}, "axial_b_MHz": {"HSE06": -1.6, "DD-PBE0": -1.72, "r²SCAN": -1.7, "PBEsol": -2.06, "PBEsol on the mesh": -2.03}, "principal_values_in_HSE06_MHz": [-10.9, -6.24, -6.04], "axis_of_b_in_HSE06": "-0.13 -0.08 0.99"}], "agreement_between_methods": {"about": "Each is against HSE06. The overlap is 1 − Σ|s − s′|/Σ(|s| + |s′|) over all atoms, and is 1 where their spins are the same. The counts and the mean are over the shells above that have a principal value of 5 MHz or more in HSE06, and the mean is of the changes' sizes, in the principal value whose axis lies nearest to that of HSE06's largest.", "DD-PBE0": {"overlap_of_the_atoms'_spins": 0.97, "shells_with_the_same_sign_of_a": "8 of 8", "same_strongest_shell": true, "mean_change_in_the_largest_principal_value_percent": 4}, "r²SCAN": {"overlap_of_the_atoms'_spins": 0.98, "shells_with_the_same_sign_of_a": "8 of 8", "same_strongest_shell": true, "mean_change_in_the_largest_principal_value_percent": 14}, "PBEsol": {"overlap_of_the_atoms'_spins": 0.89, "shells_with_the_same_sign_of_a": "8 of 8", "same_strongest_shell": true, "mean_change_in_the_largest_principal_value_percent": 18}}, "host_crystal": {"space_group": "P6_3mc", "primitive_cell_Å": ["3.0779 0.0000 0.0000", "-1.5390 2.6655 0.0000", "0.0000 0.0000 10.0772"], "supercell_matrix": [[0, 4, 0], [2, -1, -1], [-5, -2, 0]], "nearest_image_Å": 12.3}, "run_times": ["a rough start in PBEsol or PBEsol+U, an HSE06 relaxation, and the couplings in HSE06 and then in the three other methods, and in PBEsol on a mesh, in VASP (161 atoms): 6,539 s on 16 vCPUs (AMD EPYC)."]}